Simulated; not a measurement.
{"formula": "Sr2GaAlSe5", "space_group": "Cmc2_1", "property": "point defect", "of": {"defect": "Si on Ga's site"}, "method": {"name": "r²SCAN+rVV10 supercell at one k-point, searched from several starting structures in PBEsol, corrected for its size, and set against HSE06's band edges", "program": "VASP 6.6.1, with our DFT code for the band edges and the permittivity, and pydefect 0.10.1 for the correction"}, "notes": ["Charges from +1 to −1 were calculated, in a supercell of 54 atoms whose images lie 11.0 Å apart. There, at one mean-value k-point, away from Γ, VASP relaxed twelve defect structures with PBEsol, and then, with r²SCAN+rVV10, the best at each charge that the defect held. A relaxation stops, often at its first step in the second functional, once it is predicted to gain under 4 meV more in the first or 8 meV in the second, and that gain is counted. One that runs out of steps may have up to 50 meV left. The size correction (after Kumagai and Oba) uses a static permittivity of 12.5 to 16.3 by axis.", "The remaining notes are on the crystal's structure and ground state.", "The gap in r²SCAN+rVV10 is typically 20 to 30% too narrow, by our tests."], "caution": "Some of these results are doubtful; see the notes after them.", "structure": {"cell": {"a": 3.889, "b": 18.713, "c": 12.404}, "sites": [["Sr", "4a", 0, 0.1156, 0], ["Sr", "4a", 0, 0.1231, 0.3794], ["Ga", "4a", 0, 0.4371, 0.2329], ["Al", "4a", 0, 0.2265, 0.6575], ["Se", "4a", 0, 0.0429, 0.6222], ["Se", "4a", 0, 0.2835, 0.0216], ["Se", "4a", 0, 0.3114, 0.2926], ["Se", "4a", 0, 0.3525, 0.687], ["Se", "4a", 0, 0.4956, 0.4007]], "relaxed_in": "r²SCAN+rVV10", "starting_structure": "a calculated one from the Alexandria database"}, "values": {"host_band_gap_eV": 2.27, "stable_charges": [1, -1], "further_charges_may_be_stable": true, "transition_levels": [{"charges": "+1/-1", "above_valence_band_eV": 2.16, "below_conduction_band_eV": 0.11}], "formation_energy_with_fermi_level_at_valence_band_top_eV": {"+1": -1.04, "-1": 3.28}, "formation_energy_with_fermi_level_in_mid_gap_eV": 0.1, "growth_for_these_energies": {"favours_the_defect": "most", "chemical_potentials_from_elements_at_0_K_eV": {"Si": 0.0, "Ga": -0.61}, "in_equilibrium_with": ["the phases into which the crystal would decompose, in its place", "elemental Si", "solid SrSe from the Materials Project", "solid SrGa₂Se₄ from OQMD", "solid Sr₂SiSe₄ from our own calculations"]}}, "ground_state": {"method": "r²SCAN+rVV10", "program": "our DFT code", "energy_above_hull_meV_per_atom": 67, "magnetic_order": "none"}, "notes_on_the_results": {"notes": ["Aligned by the mean electrostatic potential, HSE06's valence-band top lies 0.32 eV below r²SCAN+rVV10's, and its conduction-band bottom 0.17 eV above r²SCAN+rVV10's, whose gap is 1.77 eV with the supercell's settings. Unless it is said below, a deep level stays put while those edges move, so its depth changes by that edge's shift.", "The level (+1/−1) takes more than one electron at once, but there the charge 0 lies 0.07 eV higher with its electron self-trapped (and its self-interaction taken out), so near that a negative U isn't shown.", "At a charge of +1, it has 4 Se at 2.24 to 2.31 Å, where Ga had 4 Se at 2.35 to 2.46 Å. At a charge of −1, it has 3 Se at 2.36 to 2.44 Å, where Ga had 4 Se at 2.35 to 2.46 Å (of which 1 Se is now 4.07 Å away), and lies 1.3 Å off the site.", "These energies put the crystal 67 meV per atom above its competing phases of other formulas, so it is taken as level with them, which narrows the chemical potentials' range or fixes them.", "These further numbers aren't settled. The distortion that traps the electron costs 0.49 eV, so that its light would peak at 1.74 eV.", "With the Fermi level at the valence-band top, the formation energy is 1.19 eV at a charge of 0. By these runs that charge is never stable.", "With the Fermi level less than 1.04 eV above the valence-band top its energy is below zero, so it would form until it had pushed the Fermi level back. No growth is in equilibrium with so unstable a crystal. Its own atoms' chemical potentials are on average 0.07 eV higher than those that are used, and one element's may be many times that, which would shift the formation energies, but not the levels.", "The level (+1/−1) lies so near the conduction-band bottom that the charge −1 may not be stable. Only the nearest neighbours are listed, so longer bonds may be left out."], "on_the_method": {"known_error": "Twenty donors' levels were 0.15 eV from measured ones on average, but the seven deeper than 0.1 eV were 0.4 off and the worst 1.4; formation energies were 0.5 eV off for Schottky and Frenkel pairs, nearly all in halides, and a like calculation of neutral oxygen vacancies was 0.8 eV off."}}, "run_times": {"this_property": ["Our DFT code, r²SCAN single point, 2 runs (18 atoms): 13 s (20 k-points) and 39 s (80 k-points) on 4 vCPUs (AMD EPYC).", "Our DFT code, r²SCAN single point with band energies (18 atoms, 20 k-points, bands at 48 k-points): 17 s on 16 vCPUs (AMD EPYC).", "Our DFT code, r²SCAN single point with band energies, 2 runs (18 atoms): 20 s (20 k-points, bands at 8 k-points) and 31 s (81 k-points, bands at 4 k-points) on 4 vCPUs (AMD EPYC).", "Our DFT code, HSE06 single point with band energies (18 atoms, 20 k-points, bands at 1 k-point): 3.3 min on 16 vCPUs (AMD EPYC).", "Our DFT code, r²SCAN DFPT Γ-point phonons, permittivity and Born charges with their ground state (18 atoms, 40 k-points, further k-points of its own for the field's response): 2.8 min on 16 vCPUs (AMD EPYC).", "pydefect, finite-size charge corrections, 18 runs: 2 to 4 s each on 4 vCPUs, summing to 51 s.", "Its runs, timed or not, include those on the perfect crystal, and any on an element, but not those behind its hull of competing phases."]}}